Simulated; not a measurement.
{"material": "amorphous Sr₀.₇Sc₀.₃O₁.₁₅ on GaN", "family": "amorphous insulators on GaN and silicon carbide", "design": {"channel": "GaN", "host": "Sr", "guest": "Sc", "share": 0.3, "nitrogen": 0}, "what": "one periodic stack of amorphous Sr₀.₇Sc₀.₃O₁.₁₅ and GaN(0001), with two interfaces", "formula": "Ga120Sc16Sr37H18N120O70", "method": "Quenched from the melt with the learned potential PET-MAD, and partly relaxed in r²SCAN with the channel's inner planes held. The barriers use this stack's line-up, HSE06 edges for the channel, and dielectric-dependent PBE0 edges for the vibrating glass. The channel is two mirrored halves, whose backs are capped with hydrogen and face each other across a gap.", "check_against_measurements": {"summary": "Barriers for holes were compared with 18 photoemission values from three groups, mostly of simple oxides on GaN. A change of insulator within one group's values was 0.63 eV off, against 1.03 eV for predicting no change, but among the metal oxides alone it was hardly better than predicting no change. Barriers for electrons failed the same check (1.6 eV off, no better than no change), and oxynitrides, the interface's own dipole and the other properties are unchecked.", "properties": {"barrier for holes": {"bar": "missed, with an error in a change of 0.63 eV, where 0.5 was allowed and predicting no change gives 1.03", "least_change_taken_as_resolved": "0.65 eV"}}, "failed": {"barrier for electrons": "an error in a change of 1.63 eV, against a bar of 0.50 and 1.60 for predicting no change"}}, "known_limit": "Against 12 measured cases on GaN and SiC, ten of this method's conduction edges were within about 0.8 eV, as often high as low. MgO's was about 3 eV too low, and that of an oxide of Al and Ti 1.5 eV too high. So a change in the barrier for electrons between insulators was no better than predicting none.", "caveats": ["By our own rule, a cell is partly crystallised if its cations' strongest Bragg peak is over half a perfect crystal's. Glassy ones have 0.15 to 0.4 of it, and some lie between.", "The hybrid's gaps of these glasses can miss those of real films by about 2 eV either way. Silica's is 9.9 eV against a measured 8.9 (Afanas'ev and Stesmans, 2000), and MgO's barriers on GaN are 2.3 eV for holes and 0.1 for electrons, against a measured 1.2 and 2.8 (Supardan and colleagues, 2019)."], "quench_ps": 13.8, "partly_crystallised": false, "strongest_bragg_peak_of_the_cations": 0.212, "barriers_ev": {"electrons": 1.544, "holes": 0.102}, "r2scan_gap_at_one_k_point_ev": 1.489, "largest_force_left_ev_angstrom": 0.163, "structure_from_learned_potential": {"lattice_angstrom": [[9.567, 5.524, 0.0], [-9.567, 5.524, 0.0], [0.0, 0.0, 51.837]], "sites_fractional": [["Ga", 0.9989, 0.4955, 0.5397], ["Ga", 0.16, 0.8208, 0.5419], ["Ga", 0.0006, 0.0061, 0.5421], ["Ga", 0.1763, 0.3353, 0.5418], ["Ga", 0.3412, 0.6695, 0.5428], ["Ga", 0.3209, 0.1514, 0.5435], ["Ga", 0.4991, 0.4984, 0.5342], ["Ga", 0.6646, 0.842, 0.5436], ["Ga", 0.5006, 0.0033, 0.5427], ["Ga", 0.671, 0.3421, 0.5446], ["Ga", 0.8343, 0.6751, 0.5411], ["Ga", 0.8361, 0.1687, 0.5305], ["N", 0.1695, 0.6603, 0.5289], ["N", 0.3293, 0.9922, 0.5295], ["N", 0.1676, 0.167, 0.5286], ["N", 0.335, 0.5022, 0.5275], ["N", 0.5022, 0.8388, 0.5291], ["N", 0.4954, 0.3261, 0.531], ["N", 0.6646, 0.6717, 0.5296], ["N", 0.832, 0.9983, 0.5276], ["N", 0.67, 0.1762, 0.5291], ["N", 0.8332, 0.5061, 0.5291], ["N", 0.001, 0.8386, 0.5291], ["N", 0.0085, 0.3332, 0.5276], ["Ga", 0.1681, 0.6669, 0.4914], ["Ga", 0.3323, 0.9984, 0.4919], ["Ga", 0.167, 0.1665, 0.4914], ["Ga", 0.3317, 0.5008, 0.4902], ["Ga", 0.5002, 0.834, 0.4918], ["Ga", 0.4989, 0.3295, 0.4914], ["Ga", 0.6683, 0.6694, 0.4908], ["Ga", 0.8334, 0.9963, 0.49], ["Ga", 0.6631, 0.1674, 0.4906], ["Ga", 0.8328, 0.5006, 0.4915], ["Ga", 0.0012, 0.8345, 0.4915], ["Ga", 0.0044, 0.3364, 0.4897], ["N", 0.0, 0.5, 0.4788], ["N", 0.1667, 0.8333, 0.4788], ["N", 0.0, 0.0, 0.4788], ["N", 0.1667, 0.3333, 0.4788], ["N", 0.3333, 0.6667, 0.4788], ["N", 0.3333, 0.1667, 0.4788], ["N", 0.5, 0.5, 0.4788], ["N", 0.6667, 0.8333, 0.4788], ["N", 0.5, 0.0, 0.4788], ["N", 0.6667, 0.3333, 0.4788], ["N", 0.8333, 0.6667, 0.4788], ["N", 0.8333, 0.1667, 0.4788], ["Ga", 0.0, 0.5, 0.4411], ["Ga", 0.1667, 0.8333, 0.4411], ["Ga", 0.0, 0.0, 0.4411], ["Ga", 0.1667, 0.3333, 0.4411], ["Ga", 0.3333, 0.6667, 0.4411], ["Ga", 0.3333, 0.1667, 0.4411], ["Ga", 0.5, 0.5, 0.4411], ["Ga", 0.6667, 0.8333, 0.4411], ["Ga", 0.5, 0.0, 0.4411], ["Ga", 0.6667, 0.3333, 0.4411], ["Ga", 0.8333, 0.6667, 0.4411], ["Ga", 0.8333, 0.1667, 0.4411], ["N", 0.1667, 0.6667, 0.4287], ["N", 0.3333, 1.0, 0.4287], ["N", 0.1667, 0.1667, 0.4287], ["N", 0.3333, 0.5, 0.4287], ["N", 0.5, 0.8333, 0.4287], ["N", 0.5, 0.3333, 0.4287], ["N", 0.6667, 0.6667, 0.4287], ["N", 0.8333, 1.0, 0.4287], ["N", 0.6667, 0.1667, 0.4287], ["N", 0.8333, 0.5, 0.4287], ["N", 0.0, 0.8333, 0.4287], ["N", 1.0, 0.3333, 0.4287], ["Ga", 0.1667, 0.6667, 0.391], ["Ga", 0.3333, 1.0, 0.391], ["Ga", 0.1667, 0.1667, 0.391], ["Ga", 0.3333, 0.5, 0.391], ["Ga", 0.5, 0.8333, 0.391], ["Ga", 0.5, 0.3333, 0.391], ["Ga", 0.6667, 0.6667, 0.391], ["Ga", 0.8333, 1.0, 0.391], ["Ga", 0.6667, 0.1667, 0.391], ["Ga", 0.8333, 0.5, 0.391], ["Ga", 0.0, 0.8333, 0.391], ["Ga", 1.0, 0.3333, 0.391], ["N", 0.0, 0.5, 0.3786], ["N", 0.1667, 0.8333, 0.3786], ["N", 0.0, 0.0, 0.3786], ["N", 0.1667, 0.3333, 0.3786], ["N", 0.3333, 0.6667, 0.3786], ["N", 0.3333, 0.1667, 0.3786], ["N", 0.5, 0.5, 0.3786], ["N", 0.6667, 0.8333, 0.3786], ["N", 0.5, 0.0, 0.3786], ["N", 0.6667, 0.3333, 0.3786], ["N", 0.8333, 0.6667, 0.3786], ["N", 0.8333, 0.1667, 0.3786], ["Ga", 0.0, 0.5, 0.3409], ["Ga", 0.1667, 0.8333, 0.3409], ["Ga", 0.0, 0.0, 0.3409], ["Ga", 0.1667, 0.3333, 0.3409], ["Ga", 0.3333, 0.6667, 0.3409], ["Ga", 0.3333, 0.1667, 0.3409], ["Ga", 0.5, 0.5, 0.3409], ["Ga", 0.6667, 0.8333, 0.3409], ["Ga", 0.5, 0.0, 0.3409], ["Ga", 0.6667, 0.3333, 0.3409], ["Ga", 0.8333, 0.6667, 0.3409], ["Ga", 0.8333, 0.1667, 0.3409], ["N", 0.1667, 0.6667, 0.3285], ["N", 0.3333, 1.0, 0.3285], ["N", 0.1667, 0.1667, 0.3285], ["N", 0.3333, 0.5, 0.3285], ["N", 0.5, 0.8333, 0.3285], ["N", 0.5, 0.3333, 0.3285], ["N", 0.6667, 0.6667, 0.3285], ["N", 0.8333, 1.0, 0.3285], ["N", 0.6667, 0.1667, 0.3285], ["N", 0.8333, 0.5, 0.3285], ["N", 0.0, 0.8333, 0.3285], ["N", 1.0, 0.3333, 0.3285], ["H", 0.3333, 1.0, 0.3088], ["H", 0.1667, 0.1667, 0.3088], ["H", 0.3333, 0.5, 0.3088], ["H", 0.5, 0.8333, 0.3088], ["H", 0.6667, 0.6667, 0.3088], ["H", 0.6667, 0.1667, 0.3088], ["H", 0.8333, 0.5, 0.3088], ["H", 0.0, 0.8333, 0.3088], ["H", 1.0, 0.3333, 0.3088], ["Ga", 0.0015, 0.5021, 0.9963], ["Ga", 0.1727, 0.8305, 0.9977], ["Ga", 0.0103, 0.0054, 0.9993], ["Ga", 0.1754, 0.3349, 0.9972], ["Ga", 0.3407, 0.6664, 0.9979], ["Ga", 0.3371, 0.169, 0.001], ["Ga", 0.5073, 0.5012, 0.9978], ["Ga", 0.6721, 0.8354, 0.999], ["Ga", 0.5, 0.9967, 0.0088], ["Ga", 0.668, 0.3309, 0.998], ["Ga", 0.8387, 0.6714, 0.9994], ["Ga", 0.8378, 0.1666, 0.0082], ["N", 0.171, 0.6638, 0.0107], ["N", 0.3341, 0.9979, 0.0134], ["N", 0.1706, 0.1704, 0.0129], ["N", 0.3395, 0.501, 0.0113], ["N", 0.5053, 0.8324, 0.013], ["N", 0.5063, 0.3355, 0.012], ["N", 0.6706, 0.6691, 0.012], ["N", 0.839, 0.9997, 0.0127], ["N", 0.6689, 0.1655, 0.0136], ["N", 0.8353, 0.5, 0.0109], ["N", 0.0087, 0.8362, 0.0118], ["N", 0.0042, 0.3364, 0.0111], ["Ga", 0.1674, 0.6665, 0.0488], ["Ga", 0.3301, 0.9993, 0.0511], ["Ga", 0.1667, 0.1677, 0.0499], ["Ga", 0.3346, 0.4998, 0.049], ["Ga", 0.5002, 0.8298, 0.051], ["Ga", 0.5011, 0.3347, 0.0496], ["Ga", 0.6668, 0.6657, 0.0495], ["Ga", 0.8341, 0.997, 0.0509], ["Ga", 0.667, 0.169, 0.052], ["Ga", 0.8342, 0.5005, 0.049], ["Ga", 0.0013, 0.8334, 0.0495], ["Ga", 0.0046, 0.3377, 0.0501], ["N", 0.0, 0.5, 0.0624], ["N", 0.1667, 0.8333, 0.0624], ["N", 0.0, 0.0, 0.0624], ["N", 0.1667, 0.3333, 0.0624], ["N", 0.3333, 0.6667, 0.0624], ["N", 0.3333, 0.1667, 0.0624], ["N", 0.5, 0.5, 0.0624], ["N", 0.6667, 0.8333, 0.0624], ["N", 0.5, 0.0, 0.0624], ["N", 0.6667, 0.3333, 0.0624], ["N", 0.8333, 0.6667, 0.0624], ["N", 0.8333, 0.1667, 0.0624], ["Ga", 0.0, 0.5, 0.1002], ["Ga", 0.1667, 0.8333, 0.1002], ["Ga", 0.0, 0.0, 0.1002], ["Ga", 0.1667, 0.3333, 0.1002], ["Ga", 0.3333, 0.6667, 0.1002], ["Ga", 0.3333, 0.1667, 0.1002], ["Ga", 0.5, 0.5, 0.1002], ["Ga", 0.6667, 0.8333, 0.1002], ["Ga", 0.5, 0.0, 0.1002], ["Ga", 0.6667, 0.3333, 0.1002], ["Ga", 0.8333, 0.6667, 0.1002], ["Ga", 0.8333, 0.1667, 0.1002], ["N", 0.1667, 0.6667, 0.1126], ["N", 0.3333, 1.0, 0.1126], ["N", 0.1667, 0.1667, 0.1126], ["N", 0.3333, 0.5, 0.1126], ["N", 0.5, 0.8333, 0.1126], ["N", 0.5, 0.3333, 0.1126], ["N", 0.6667, 0.6667, 0.1126], ["N", 0.8333, 1.0, 0.1126], ["N", 0.6667, 0.1667, 0.1126], ["N", 0.8333, 0.5, 0.1126], ["N", 0.0, 0.8333, 0.1126], ["N", 1.0, 0.3333, 0.1126], ["Ga", 0.1667, 0.6667, 0.1503], ["Ga", 0.3333, 1.0, 0.1503], ["Ga", 0.1667, 0.1667, 0.1503], ["Ga", 0.3333, 0.5, 0.1503], ["Ga", 0.5, 0.8333, 0.1503], ["Ga", 0.5, 0.3333, 0.1503], ["Ga", 0.6667, 0.6667, 0.1503], ["Ga", 0.8333, 1.0, 0.1503], ["Ga", 0.6667, 0.1667, 0.1503], ["Ga", 0.8333, 0.5, 0.1503], ["Ga", 0.0, 0.8333, 0.1503], ["Ga", 1.0, 0.3333, 0.1503], ["N", 0.0, 0.5, 0.1627], ["N", 0.1667, 0.8333, 0.1627], ["N", 0.0, 0.0, 0.1627], ["N", 0.1667, 0.3333, 0.1627], ["N", 0.3333, 0.6667, 0.1627], ["N", 0.3333, 0.1667, 0.1627], ["N", 0.5, 0.5, 0.1627], ["N", 0.6667, 0.8333, 0.1627], ["N", 0.5, 0.0, 0.1627], ["N", 0.6667, 0.3333, 0.1627], ["N", 0.8333, 0.6667, 0.1627], ["N", 0.8333, 0.1667, 0.1627], ["Ga", 0.0, 0.5, 0.2004], ["Ga", 0.1667, 0.8333, 0.2004], ["Ga", 0.0, 0.0, 0.2004], ["Ga", 0.1667, 0.3333, 0.2004], ["Ga", 0.3333, 0.6667, 0.2004], ["Ga", 0.3333, 0.1667, 0.2004], ["Ga", 0.5, 0.5, 0.2004], ["Ga", 0.6667, 0.8333, 0.2004], ["Ga", 0.5, 0.0, 0.2004], ["Ga", 0.6667, 0.3333, 0.2004], ["Ga", 0.8333, 0.6667, 0.2004], ["Ga", 0.8333, 0.1667, 0.2004], ["N", 0.1667, 0.6667, 0.2128], ["N", 0.3333, 1.0, 0.2128], ["N", 0.1667, 0.1667, 0.2128], ["N", 0.3333, 0.5, 0.2128], ["N", 0.5, 0.8333, 0.2128], ["N", 0.5, 0.3333, 0.2128], ["N", 0.6667, 0.6667, 0.2128], ["N", 0.8333, 1.0, 0.2128], ["N", 0.6667, 0.1667, 0.2128], ["N", 0.8333, 0.5, 0.2128], ["N", 0.0, 0.8333, 0.2128], ["N", 1.0, 0.3333, 0.2128], ["H", 0.3333, 1.0, 0.2324], ["H", 0.1667, 0.1667, 0.2324], ["H", 0.3333, 0.5, 0.2324], ["H", 0.5, 0.8333, 0.2324], ["H", 0.6667, 0.6667, 0.2324], ["H", 0.6667, 0.1667, 0.2324], ["H", 0.8333, 0.5, 0.2324], ["H", 0.0, 0.8333, 0.2324], ["H", 1.0, 0.3333, 0.2324], ["O", 0.6932, 0.883, 0.5782], ["Sr", 0.8425, 0.4287, 0.7801], ["O", 0.6751, 0.1453, 0.6272], ["Sr", 0.8466, 0.7743, 0.6604], ["O", 0.0197, 0.8946, 0.9178], ["O", 0.6278, 0.5034, 0.837], ["Sr", 0.1769, 0.0141, 0.7247], ["Sc", 0.8511, 0.8466, 0.9449], ["O", 0.275, 0.0972, 0.5776], ["Sr", 0.4542, 0.5278, 0.605], ["Sr", 0.4787, 0.6472, 0.67], ["O", 0.9944, 0.4947, 0.9609], ["Sc", 0.181, 0.9896, 0.9459], ["Sc", 0.3346, 0.6833, 0.7219], ["O", 0.3857, 0.6955, 0.9636], ["Sr", 0.2063, 0.7321, 0.6564], ["O", 0.0802, 0.4228, 0.9061], ["Sc", 0.5276, 0.6679, 0.943], ["Sr", 0.8809, 0.3264, 0.648], ["Sr", 0.1919, 0.9259, 0.8205], ["O", 0.8251, 0.6876, 0.5769], ["Sr", 0.6809, 0.953, 0.8899], ["O", 0.2957, 0.9374, 0.6256], ["Sc", 0.805, 0.1162, 0.7637], ["O", 0.8271, 0.8384, 0.8666], ["Sr", 0.0586, 0.3696, 0.7187], ["O", 0.6994, 0.759, 0.9171], ["O", 0.3902, 0.7927, 0.6891], ["O", 0.3744, 0.6635, 0.5767], ["Sr", 0.7917, 0.922, 0.8259], ["O", 0.7062, 0.8479, 0.6861], ["Sr", 0.2046, 0.6421, 0.9345], ["Sr", 0.9674, 0.652, 0.7094], ["Sc", 0.8266, 0.8415, 0.598], ["O", 0.4011, 0.8343, 0.7514], ["O", 0.6277, 0.0401, 0.7827], ["O", 0.9226, 0.8265, 0.7306], ["O", 0.0176, 0.9309, 0.6221], ["O", 0.0799, 0.8105, 0.8619], ["O", 0.9257, 0.131, 0.7934], ["Sr", 0.9384, 0.8601, 0.7748], ["O", 0.2213, 0.354, 0.576], ["O", 0.2057, 0.9815, 0.7714], ["O", 0.6711, 0.2912, 0.9642], ["O", 0.8302, 0.5589, 0.8904], ["Sr", 0.4259, 0.4209, 0.7277], ["Sr", 0.4617, 0.0951, 0.761], ["Sc", 0.3982, 0.7744, 0.8545], ["O", 0.3505, 0.4296, 0.8036], ["Sr", 0.9558, 0.2739, 0.9435], ["O", 0.8522, 0.1384, 0.8523], ["Sr", 0.5915, 0.5373, 0.793], ["O", 0.1169, 0.3842, 0.8488], ["Sc", 0.162, 0.9196, 0.5984], ["O", 0.1718, 0.3355, 0.9625], ["O", 0.1869, 0.2292, 0.7359], ["O", 0.6874, 0.8521, 0.9639], ["O", 0.1292, 0.0997, 0.8266], ["O", 0.2008, 0.8392, 0.9624], ["O", 0.1111, 0.7574, 0.5758], ["O", 0.7445, 0.1684, 0.9129], ["Sc", 0.7239, 0.7681, 0.7191], ["Sr", 0.1544, 0.5141, 0.6011], ["O", 0.693, 0.7846, 0.7872], ["O", 0.3358, 0.089, 0.9205], ["Sr", 0.5954, 0.9932, 0.7017], ["O", 0.9626, 0.5511, 0.6244], ["O", 0.0893, 0.8466, 0.6794], ["O", 0.5883, 0.8936, 0.8455], ["O", 0.0885, 0.4418, 0.7963], ["Sc", 0.5722, 0.8322, 0.7649], ["Sr", 0.3395, 0.3199, 0.9352], ["Sr", 0.1804, 0.7029, 0.7769], ["O", 0.9866, 0.027, 0.5768], ["Sr", 0.5274, 0.0871, 0.9406], ["O", 0.4704, 0.135, 0.7145], ["O", 0.3314, 0.1496, 0.9668], ["O", 0.4078, 0.0899, 0.8402], ["Sr", 0.2183, 0.0589, 0.6548], ["O", 0.6823, 0.7219, 0.6244], ["O", 0.8467, 0.6926, 0.9642], ["Sc", 0.2531, 0.5185, 0.8213], ["O", 0.9547, 0.4376, 0.5732], ["O", 0.0136, 0.0107, 0.9637], ["Sr", 0.6885, 0.3514, 0.717], ["O", 0.3821, 0.587, 0.8565], ["O", 0.1338, 0.608, 0.7331], ["Sr", 0.1735, 0.2187, 0.7835], ["O", 0.825, 0.3487, 0.825], ["Sr", 0.6197, 0.1099, 0.828], ["Sr", 0.4976, 0.863, 0.6082], ["Sr", 0.0466, 0.1074, 0.8675], ["O", 0.409, 0.8498, 0.8904], ["O", 0.0163, 0.2598, 0.6168], ["O", 0.3467, 0.6373, 0.6325], ["Sr", 0.799, 0.1651, 0.5902], ["O", 0.9015, 0.414, 0.6902], ["O", 0.9485, 0.6716, 0.794], ["Sr", 0.3861, 0.3002, 0.8412], ["O", 0.6799, 0.3753, 0.5799], ["O", 0.6077, 0.3742, 0.7616], ["Sr", 0.601, 0.6108, 0.8766], ["O", 0.5243, 0.5094, 0.9621], ["O", 0.3124, 0.2597, 0.6237], ["O", 0.2734, 0.2892, 0.8837], ["Sr", 0.8709, 0.5828, 0.8387], ["O", 0.6971, 0.5858, 0.702], ["O", 0.5306, 0.0374, 0.5765], ["O", 0.3973, 0.5542, 0.9136], ["O", 0.523, 0.6738, 0.738], ["O", 0.7245, 0.9536, 0.7393], ["O", 0.8338, 0.2787, 0.7443], ["Sc", 0.9624, 0.2816, 0.8227], ["Sr", 0.3003, 0.9859, 0.8815], ["Sc", 0.8764, 0.5431, 0.5914], ["O", 0.2886, 0.7226, 0.8202], ["Sc", 0.2466, 0.4517, 0.8847], ["O", 0.3037, 0.5092, 0.7032], ["Sr", 0.8752, 0.3414, 0.8804], ["Sc", 0.9324, 0.7702, 0.8875], ["Sr", 0.7955, 0.4974, 0.9393], ["Sr", 0.4942, 0.1835, 0.6066], ["Sc", 0.1382, 0.1942, 0.6014]]}, "structure_after_r2scan": {"lattice_angstrom": [[9.567, 5.524, 0.0], [-9.567, 5.524, 0.0], [0.0, 0.0, 51.837]], "sites_fractional": [["Ga", 0.998, 0.496, 0.54], ["Ga", 0.1597, 0.8212, 0.5426], ["Ga", 0.0027, 0.0033, 0.5417], ["Ga", 0.1739, 0.333, 0.5425], ["Ga", 0.3404, 0.6676, 0.5435], ["Ga", 0.3216, 0.1525, 0.5438], ["Ga", 0.4991, 0.4995, 0.5349], ["Ga", 0.6655, 0.8437, 0.5436], ["Ga", 0.4971, 0.0006, 0.5434], ["Ga", 0.6696, 0.3403, 0.5448], ["Ga", 0.8337, 0.6745, 0.5416], ["Ga", 0.8368, 0.1685, 0.5317], ["N", 0.1692, 0.6608, 0.5294], ["N", 0.3281, 0.9922, 0.5295], ["N", 0.1679, 0.167, 0.5286], ["N", 0.3335, 0.5, 0.528], ["N", 0.5009, 0.8373, 0.5293], ["N", 0.4962, 0.3274, 0.531], ["N", 0.6648, 0.6726, 0.5297], ["N", 0.8345, 0.9993, 0.5278], ["N", 0.669, 0.1735, 0.5296], ["N", 0.8315, 0.505, 0.5292], ["N", 0.0002, 0.8354, 0.5288], ["N", 0.0077, 0.3336, 0.5278], ["Ga", 0.1682, 0.6672, 0.4918], ["Ga", 0.3319, 0.9982, 0.4921], ["Ga", 0.1671, 0.1668, 0.4916], ["Ga", 0.3314, 0.5005, 0.4907], ["Ga", 0.4998, 0.8338, 0.4921], ["Ga", 0.4988, 0.3297, 0.4917], ["Ga", 0.6684, 0.6696, 0.4911], ["Ga", 0.8337, 0.9969, 0.4903], ["Ga", 0.6633, 0.1671, 0.4911], ["Ga", 0.8325, 0.5008, 0.4917], ["Ga", 0.001, 0.8339, 0.4916], ["Ga", 0.0041, 0.3361, 0.4901], ["N", 0.0, 0.5, 0.4788], ["N", 0.1667, 0.8333, 0.4788], ["N", 0.0, 0.0, 0.4788], ["N", 0.1667, 0.3333, 0.4788], ["N", 0.3333, 0.6667, 0.4788], ["N", 0.3333, 0.1667, 0.4788], ["N", 0.5, 0.5, 0.4788], ["N", 0.6667, 0.8333, 0.4788], ["N", 0.5, 0.0, 0.4788], ["N", 0.6667, 0.3333, 0.4788], ["N", 0.8333, 0.6667, 0.4788], ["N", 0.8333, 0.1667, 0.4788], ["Ga", 0.0, 0.5, 0.4411], ["Ga", 0.1667, 0.8333, 0.4411], ["Ga", 0.0, 0.0, 0.4411], ["Ga", 0.1667, 0.3333, 0.4411], ["Ga", 0.3333, 0.6667, 0.4411], ["Ga", 0.3333, 0.1667, 0.4411], ["Ga", 0.5, 0.5, 0.4411], ["Ga", 0.6667, 0.8333, 0.4411], ["Ga", 0.5, 0.0, 0.4411], ["Ga", 0.6667, 0.3333, 0.4411], ["Ga", 0.8333, 0.6667, 0.4411], ["Ga", 0.8333, 0.1667, 0.4411], ["N", 0.1667, 0.6667, 0.4287], ["N", 0.3333, 1.0, 0.4287], ["N", 0.1667, 0.1667, 0.4287], ["N", 0.3333, 0.5, 0.4287], ["N", 0.5, 0.8333, 0.4287], ["N", 0.5, 0.3333, 0.4287], ["N", 0.6667, 0.6667, 0.4287], ["N", 0.8333, 1.0, 0.4287], ["N", 0.6667, 0.1667, 0.4287], ["N", 0.8333, 0.5, 0.4287], ["N", 0.0, 0.8333, 0.4287], ["N", 1.0, 0.3333, 0.4287], ["Ga", 0.1667, 0.6667, 0.391], ["Ga", 0.3333, 1.0, 0.391], ["Ga", 0.1667, 0.1667, 0.391], ["Ga", 0.3333, 0.5, 0.391], ["Ga", 0.5, 0.8333, 0.391], ["Ga", 0.5, 0.3333, 0.391], ["Ga", 0.6667, 0.6667, 0.391], ["Ga", 0.8333, 1.0, 0.391], ["Ga", 0.6667, 0.1667, 0.391], ["Ga", 0.8333, 0.5, 0.391], ["Ga", 0.0, 0.8333, 0.391], ["Ga", 1.0, 0.3333, 0.391], ["N", 0.0, 0.5, 0.3786], ["N", 0.1667, 0.8333, 0.3786], ["N", 0.0, 0.0, 0.3786], ["N", 0.1667, 0.3333, 0.3786], ["N", 0.3333, 0.6667, 0.3786], ["N", 0.3333, 0.1667, 0.3786], ["N", 0.5, 0.5, 0.3786], ["N", 0.6667, 0.8333, 0.3786], ["N", 0.5, 0.0, 0.3786], ["N", 0.6667, 0.3333, 0.3786], ["N", 0.8333, 0.6667, 0.3786], ["N", 0.8333, 0.1667, 0.3786], ["Ga", 0.0, 0.5, 0.3409], ["Ga", 0.1667, 0.8333, 0.3409], ["Ga", 0.0, 0.0, 0.3409], ["Ga", 0.1667, 0.3333, 0.3409], ["Ga", 0.3333, 0.6667, 0.3409], ["Ga", 0.3333, 0.1667, 0.3409], ["Ga", 0.5, 0.5, 0.3409], ["Ga", 0.6667, 0.8333, 0.3409], ["Ga", 0.5, 0.0, 0.3409], ["Ga", 0.6667, 0.3333, 0.3409], ["Ga", 0.8333, 0.6667, 0.3409], ["Ga", 0.8333, 0.1667, 0.3409], ["N", 0.1667, 0.6667, 0.3285], ["N", 0.3333, 1.0, 0.3285], ["N", 0.1667, 0.1667, 0.3285], ["N", 0.3333, 0.5, 0.3285], ["N", 0.5, 0.8333, 0.3285], ["N", 0.5, 0.3333, 0.3285], ["N", 0.6667, 0.6667, 0.3285], ["N", 0.8333, 1.0, 0.3285], ["N", 0.6667, 0.1667, 0.3285], ["N", 0.8333, 0.5, 0.3285], ["N", 0.0, 0.8333, 0.3285], ["N", 1.0, 0.3333, 0.3285], ["H", 0.3333, 1.0, 0.3088], ["H", 0.1667, 0.1667, 0.3088], ["H", 0.3333, 0.5, 0.3088], ["H", 0.5, 0.8333, 0.3088], ["H", 0.6667, 0.6667, 0.3088], ["H", 0.6667, 0.1667, 0.3088], ["H", 0.8333, 0.5, 0.3088], ["H", 0.0, 0.8333, 0.3088], ["H", 1.0, 0.3333, 0.3088], ["Ga", 0.9968, 0.5052, 0.9965], ["Ga", 0.1701, 0.8319, 0.9976], ["Ga", 0.006, 0.0039, 0.9997], ["Ga", 0.1653, 0.3328, 0.997], ["Ga", 0.3347, 0.6644, 0.9978], ["Ga", 0.3328, 0.1695, 0.0003], ["Ga", 0.501, 0.498, 0.9978], ["Ga", 0.666, 0.8327, 0.9987], ["Ga", 0.4977, 0.9965, 0.0082], ["Ga", 0.6667, 0.3318, 0.9984], ["Ga", 0.8354, 0.6709, 0.0003], ["Ga", 0.8354, 0.1665, 0.0081], ["N", 0.1682, 0.6656, 0.011], ["N", 0.3326, 0.9996, 0.013], ["N", 0.1665, 0.1702, 0.0129], ["N", 0.3336, 0.4981, 0.0112], ["N", 0.501, 0.8313, 0.0128], ["N", 0.5029, 0.3341, 0.012], ["N", 0.665, 0.6673, 0.0121], ["N", 0.8341, 0.9979, 0.0125], ["N", 0.6663, 0.1651, 0.0137], ["N", 0.8312, 0.5003, 0.0118], ["N", 0.0063, 0.8363, 0.0122], ["N", 0.9993, 0.3381, 0.0118], ["Ga", 0.1669, 0.6666, 0.0487], ["Ga", 0.3298, 0.9996, 0.0507], ["Ga", 0.1664, 0.1679, 0.0497], ["Ga", 0.3337, 0.4993, 0.0487], ["Ga", 0.4998, 0.8298, 0.0506], ["Ga", 0.5006, 0.3345, 0.0493], ["Ga", 0.6659, 0.6654, 0.0494], ["Ga", 0.8336, 0.9968, 0.0506], ["Ga", 0.6666, 0.1688, 0.0518], ["Ga", 0.8337, 0.5005, 0.0492], ["Ga", 0.0012, 0.8334, 0.0495], ["Ga", 0.004, 0.338, 0.05], ["N", 0.0, 0.5, 0.0624], ["N", 0.1667, 0.8333, 0.0624], ["N", 0.0, 0.0, 0.0624], ["N", 0.1667, 0.3333, 0.0624], ["N", 0.3333, 0.6667, 0.0624], ["N", 0.3333, 0.1667, 0.0624], ["N", 0.5, 0.5, 0.0624], ["N", 0.6667, 0.8333, 0.0624], ["N", 0.5, 0.0, 0.0624], ["N", 0.6667, 0.3333, 0.0624], ["N", 0.8333, 0.6667, 0.0624], ["N", 0.8333, 0.1667, 0.0624], ["Ga", 0.0, 0.5, 0.1002], ["Ga", 0.1667, 0.8333, 0.1002], ["Ga", 0.0, 0.0, 0.1002], ["Ga", 0.1667, 0.3333, 0.1002], ["Ga", 0.3333, 0.6667, 0.1002], ["Ga", 0.3333, 0.1667, 0.1002], ["Ga", 0.5, 0.5, 0.1002], ["Ga", 0.6667, 0.8333, 0.1002], ["Ga", 0.5, 0.0, 0.1002], ["Ga", 0.6667, 0.3333, 0.1002], ["Ga", 0.8333, 0.6667, 0.1002], ["Ga", 0.8333, 0.1667, 0.1002], ["N", 0.1667, 0.6667, 0.1126], ["N", 0.3333, 1.0, 0.1126], ["N", 0.1667, 0.1667, 0.1126], ["N", 0.3333, 0.5, 0.1126], ["N", 0.5, 0.8333, 0.1126], ["N", 0.5, 0.3333, 0.1126], ["N", 0.6667, 0.6667, 0.1126], ["N", 0.8333, 1.0, 0.1126], ["N", 0.6667, 0.1667, 0.1126], ["N", 0.8333, 0.5, 0.1126], ["N", 0.0, 0.8333, 0.1126], ["N", 1.0, 0.3333, 0.1126], ["Ga", 0.1667, 0.6667, 0.1503], ["Ga", 0.3333, 1.0, 0.1503], ["Ga", 0.1667, 0.1667, 0.1503], ["Ga", 0.3333, 0.5, 0.1503], ["Ga", 0.5, 0.8333, 0.1503], ["Ga", 0.5, 0.3333, 0.1503], ["Ga", 0.6667, 0.6667, 0.1503], ["Ga", 0.8333, 1.0, 0.1503], ["Ga", 0.6667, 0.1667, 0.1503], ["Ga", 0.8333, 0.5, 0.1503], ["Ga", 0.0, 0.8333, 0.1503], ["Ga", 1.0, 0.3333, 0.1503], ["N", 0.0, 0.5, 0.1627], ["N", 0.1667, 0.8333, 0.1627], ["N", 0.0, 0.0, 0.1627], ["N", 0.1667, 0.3333, 0.1627], ["N", 0.3333, 0.6667, 0.1627], ["N", 0.3333, 0.1667, 0.1627], ["N", 0.5, 0.5, 0.1627], ["N", 0.6667, 0.8333, 0.1627], ["N", 0.5, 0.0, 0.1627], ["N", 0.6667, 0.3333, 0.1627], ["N", 0.8333, 0.6667, 0.1627], ["N", 0.8333, 0.1667, 0.1627], ["Ga", 0.0, 0.5, 0.2004], ["Ga", 0.1667, 0.8333, 0.2004], ["Ga", 0.0, 0.0, 0.2004], ["Ga", 0.1667, 0.3333, 0.2004], ["Ga", 0.3333, 0.6667, 0.2004], ["Ga", 0.3333, 0.1667, 0.2004], ["Ga", 0.5, 0.5, 0.2004], ["Ga", 0.6667, 0.8333, 0.2004], ["Ga", 0.5, 0.0, 0.2004], ["Ga", 0.6667, 0.3333, 0.2004], ["Ga", 0.8333, 0.6667, 0.2004], ["Ga", 0.8333, 0.1667, 0.2004], ["N", 0.1667, 0.6667, 0.2128], ["N", 0.3333, 1.0, 0.2128], ["N", 0.1667, 0.1667, 0.2128], ["N", 0.3333, 0.5, 0.2128], ["N", 0.5, 0.8333, 0.2128], ["N", 0.5, 0.3333, 0.2128], ["N", 0.6667, 0.6667, 0.2128], ["N", 0.8333, 1.0, 0.2128], ["N", 0.6667, 0.1667, 0.2128], ["N", 0.8333, 0.5, 0.2128], ["N", 0.0, 0.8333, 0.2128], ["N", 1.0, 0.3333, 0.2128], ["H", 0.3333, 1.0, 0.2324], ["H", 0.1667, 0.1667, 0.2324], ["H", 0.3333, 0.5, 0.2324], ["H", 0.5, 0.8333, 0.2324], ["H", 0.6667, 0.6667, 0.2324], ["H", 0.6667, 0.1667, 0.2324], ["H", 0.8333, 0.5, 0.2324], ["H", 0.0, 0.8333, 0.2324], ["H", 1.0, 0.3333, 0.2324], ["O", 0.6992, 0.8963, 0.5776], ["Sr", 0.7792, 0.4051, 0.7793], ["O", 0.6538, 0.1319, 0.6279], ["Sr", 0.8159, 0.8092, 0.662], ["O", 0.9955, 0.8823, 0.9176], ["O", 0.5669, 0.4833, 0.8384], ["Sr", 0.1076, 0.9854, 0.725], ["Sc", 0.8364, 0.8386, 0.9457], ["O", 0.2821, 0.1048, 0.5777], ["Sr", 0.4405, 0.5215, 0.6077], ["Sr", 0.4157, 0.6104, 0.6741], ["O", 0.9827, 0.5069, 0.9618], ["Sc", 0.1612, 0.9863, 0.9457], ["Sc", 0.2603, 0.6466, 0.7229], ["O", 0.3708, 0.6852, 0.9636], ["Sr", 0.1658, 0.7255, 0.6543], ["O", 0.0419, 0.4248, 0.9073], ["Sc", 0.5094, 0.6532, 0.9428], ["Sr", 0.8534, 0.3133, 0.6494], ["Sr", 0.1243, 0.9077, 0.8208], ["O", 0.8167, 0.6813, 0.5773], ["Sr", 0.6279, 0.9514, 0.8884], ["O", 0.2732, 0.9399, 0.6263], ["Sc", 0.7296, 0.0823, 0.7652], ["O", 0.759, 0.8333, 0.8703], ["Sr", 0.9846, 0.3346, 0.7206], ["O", 0.6881, 0.7089, 0.9196], ["O", 0.3194, 0.7554, 0.6901], ["O", 0.3713, 0.6558, 0.5773], ["Sr", 0.7211, 0.9006, 0.8269], ["O", 0.6384, 0.8205, 0.6878], ["Sr", 0.1915, 0.6486, 0.9334], ["Sr", 0.9079, 0.6258, 0.7072], ["Sc", 0.8212, 0.8417, 0.5979], ["O", 0.337, 0.8103, 0.7495], ["O", 0.5507, 0.0044, 0.7833], ["O", 0.8531, 0.7908, 0.7294], ["O", 0.0057, 0.9477, 0.6233], ["O", 0.0033, 0.8014, 0.861], ["O", 0.85, 0.1071, 0.7954], ["Sr", 0.8687, 0.8331, 0.7739], ["O", 0.203, 0.3432, 0.5772], ["O", 0.1356, 0.9387, 0.7711], ["O", 0.6707, 0.2911, 0.9648], ["O", 0.7844, 0.5428, 0.8895], ["Sr", 0.3565, 0.3876, 0.7301], ["Sr", 0.3919, 0.0668, 0.7606], ["Sc", 0.332, 0.7581, 0.8547], ["O", 0.2897, 0.4113, 0.8052], ["Sr", 0.9179, 0.2839, 0.9441], ["O", 0.7905, 0.1224, 0.8537], ["Sr", 0.5289, 0.5119, 0.7941], ["O", 0.0532, 0.3735, 0.8506], ["Sc", 0.1477, 0.9303, 0.5977], ["O", 0.1357, 0.3217, 0.963], ["O", 0.1133, 0.197, 0.7378], ["O", 0.6715, 0.8431, 0.9634], ["O", 0.0709, 0.0895, 0.8265], ["O", 0.2008, 0.8483, 0.9626], ["O", 0.1082, 0.7654, 0.5765], ["O", 0.7059, 0.1627, 0.9134], ["Sc", 0.6524, 0.7324, 0.7203], ["Sr", 0.1424, 0.5028, 0.6022], ["O", 0.6239, 0.7581, 0.7887], ["O", 0.305, 0.0927, 0.9192], ["Sr", 0.5195, 0.9553, 0.7054], ["O", 0.9499, 0.5391, 0.6248], ["O", 0.0423, 0.8372, 0.6791], ["O", 0.5221, 0.8839, 0.8466], ["O", 0.027, 0.4125, 0.7969], ["Sc", 0.5004, 0.799, 0.7658], ["Sr", 0.2986, 0.3119, 0.9338], ["Sr", 0.1146, 0.6891, 0.7768], ["O", 0.9987, 0.0064, 0.5767], ["Sr", 0.498, 0.0985, 0.9405], ["O", 0.3932, 0.1087, 0.7131], ["O", 0.3206, 0.1519, 0.9662], ["O", 0.3381, 0.0628, 0.8421], ["Sr", 0.2084, 0.0574, 0.6577], ["O", 0.6716, 0.7291, 0.6232], ["O", 0.8398, 0.6921, 0.9657], ["Sc", 0.1901, 0.5007, 0.8221], ["O", 0.9527, 0.4407, 0.5732], ["O", 0.0019, 0.0021, 0.9645], ["Sr", 0.6179, 0.3225, 0.7164], ["O", 0.3252, 0.5746, 0.8565], ["O", 0.0598, 0.5755, 0.7343], ["Sr", 0.1008, 0.2104, 0.785], ["O", 0.7608, 0.3293, 0.8243], ["Sr", 0.5531, 0.0945, 0.8278], ["Sr", 0.492, 0.8551, 0.6096], ["Sr", 0.9867, 0.089, 0.8675], ["O", 0.3307, 0.8153, 0.8916], ["O", 0.9926, 0.2484, 0.6172], ["O", 0.3285, 0.6303, 0.633], ["Sr", 0.7768, 0.1665, 0.5904], ["O", 0.8354, 0.3865, 0.6909], ["O", 0.877, 0.6457, 0.7939], ["Sr", 0.3237, 0.278, 0.8418], ["O", 0.6763, 0.3634, 0.5803], ["O", 0.534, 0.3412, 0.7619], ["Sr", 0.5436, 0.5941, 0.8765], ["O", 0.5072, 0.4961, 0.9621], ["O", 0.2926, 0.2566, 0.6258], ["O", 0.2129, 0.2747, 0.8843], ["Sr", 0.8119, 0.5635, 0.8391], ["O", 0.6136, 0.5469, 0.7039], ["O", 0.5193, 0.029, 0.5773], ["O", 0.3708, 0.5488, 0.9136], ["O", 0.4498, 0.6404, 0.739], ["O", 0.6583, 0.9175, 0.7413], ["O", 0.7537, 0.2401, 0.7447], ["Sc", 0.8971, 0.2625, 0.8237], ["Sr", 0.2255, 0.9572, 0.883], ["Sc", 0.868, 0.5379, 0.5918], ["O", 0.2174, 0.7009, 0.8211], ["Sc", 0.195, 0.4414, 0.8845], ["O", 0.2284, 0.4702, 0.7045], ["Sr", 0.835, 0.3377, 0.8809], ["Sc", 0.8657, 0.7537, 0.8894], ["Sr", 0.7523, 0.5004, 0.9384], ["Sr", 0.4782, 0.1748, 0.6081], ["Sc", 0.118, 0.1845, 0.6039]]}, "definitions": "The barrier for holes is the channel's valence edge less the insulator's, and that for electrons is the insulator's conduction edge less the channel's. By our own rule, the glass's valence edge passes over one filled level for every 20 anions, which in oxides usually puts it 0.2 to 0.7 eV under the highest, and with nitrogen can put it further. Its conduction edge passes over up to as many empty levels that are spread over fewer than ten atoms.", "run_times": ["r²SCAN and HSE06 on the channel's crystal (4 atoms): 11 s on 16 vCPUs (Intel Xeon).", "melt, quench and vibrations of the glass with PET-MAD, 6 runs (101 atoms): 1,729 to 1,789 s each on 4 vCPUs (AMD EPYC).", "r²SCAN relaxation of the glass in the DFT code, 6 runs (101 atoms): 144 to 519 s each on 16 vCPUs (AMD EPYC, Intel Xeon).", "levels of the glass in the DFT code, once with HSE06 and twice with dielectric-dependent PBE0, 6 runs (101 atoms): 299 to 810 s each on 16 vCPUs (AMD EPYC, Intel Xeon).", "melt and quench of the insulator on the channel with PET-MAD, 10 runs (291 atoms): 1,248 to 2,898 s each on 16 vCPUs (AMD EPYC, Intel Xeon).", "r²SCAN relaxation of the stack in the DFT code, 10 runs (381 atoms): 662 to 1,728 s each on 16 vCPUs (Intel Xeon)."]}